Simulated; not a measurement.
{"formula": "Sc3CoNi2", "space_group": "Cmmm", "property": "relaxed structure and formation energy", "method": {"name": "r²SCAN", "program": "dft", "known_error": "On magnetic metals in our tests, it missed measured formation enthalpies by 0.08 eV per atom and volumes by 2% on average. Its competing phases and elements may have used any of our builds. Put on one zero, their energies agreed within 0.13 meV per atom in nine of ten, but about one magnetic run in fifty ended in another state."}, "notes": ["A learned potential took the relaxation's first steps, and DFT finished it. No distortion of lower symmetry was looked for, except any that an order of spins or orbitals brings, so the crystal may be unstable against one.", "The hull is built from a list of measured and predicted phases of these elements, in the same method. Most of those were relaxed by a learned potential and then loosely by DFT, which in a few left the potential's cell as it was.", "In our tests the cohesive energies of 22 transition metals missed by 0.4 eV per atom on average, and a compound carries its elements' errors in proportion.", "The states at the Fermi level are averaged over about 0.1 eV.", "A label such as Sc1 counts that element's sites, in the structure's order.", "The formation energy is relative to hcp Sc (ferromagnetic in r²SCAN, unlike the real metal; the moments lower that metal by about 40 meV per Sc atom), ferromagnetic fcc Co (lower in r²SCAN than its usual form) and ferromagnetic fcc Ni.", "r²SCAN puts the magnetic metals Cr, Fe and Co too low in energy beside many of their compounds, so one that has been made can seem unstable, most of all where that element is among its competing phases. In our tests, the formation energies of CoSb, Co₂P, Zr₂Co, HfCo₂, FeGe, FeSi and Cr₃Si lay about 0.1 to 0.2 eV per atom above measured ones, but those of Pt's alloys with Cr or Fe (CrPt₃, FePt, FePt₃ and Fe₃Pt) lay about as far below.", "r²SCAN can give a metal moments that are too large, or that the real one lacks, and can choose the wrong order."], "values": {"formation_energy_eV_per_atom": -0.42, "energy_above_hull_meV_per_atom": 2, "cohesive_energy_eV_per_atom": 4.77, "band_gap_eV": 0.0, "states_at_fermi_level_per_eV_per_atom": 0.5, "unenhanced_sommerfeld_coefficient_mJ_per_K2_per_mol_of_atoms": 1.17, "density_g_per_cm3": 5.51, "volume_Å3_per_atom": 15.64, "magnetic_order": "ferromagnetic", "kind_of_order_is_decided_in_this_method": true, "net_moment_μB_per_formula_unit": 1.03, "dimensions_of_bonding": 3, "is_polar": false, "nearest_neighbours_Å": {"Sc–Co": 2.72, "Sc–Ni": 2.72}, "neighbours": {"Sc1": "6 Ni (2 at 2.72 and 4 at 2.73 Å), 2 Co at 2.72 Å and 6 Sc (2 at 3.14 and 4 at 3.16 Å)", "Sc2": "3 Co at 2.72 Å, 5 Ni (3 at 2.73 and 2 at 2.74 Å) and 6 Sc (1 at 3.13, 2 at 3.14 and 3 at 3.16 Å)", "Co": "8 Sc at 2.72 Å, 4 Ni (2 at 3.14 and 2 at 3.15 Å) and 2 Co at 3.16 Å", "Ni1": "8 Sc at 2.73 Å, 2 Ni at 3.14 Å and 4 Co at 3.15 Å", "Ni2": "8 Sc (4 at 2.73 and 4 at 2.74 Å) and 6 Ni (2 at 3.14 and 4 at 3.15 Å)", "Ni3": "8 Sc (2 at 2.72, 4 at 2.73 and 2 at 2.74 Å), 2 Co at 3.14 Å and 4 Ni (2 at 3.15 and 2 at 3.17 Å)"}, "lowest_mixture_of_other_formulas": [{"formula": "Sc2CoNi", "space_group": "P4/mmm", "share_of_atoms": 0.667, "formation_energy_eV_per_atom": -0.401, "structure_is_from": "Alexandria"}, {"formula": "ScNi", "space_group": "Pm-3m", "share_of_atoms": 0.333, "formation_energy_eV_per_atom": -0.466, "structure_is_from": "the Materials Project"}], "energy_above_that_mixture_meV_per_atom": 2}, "structure": {"cell": {"a": 4.461, "b": 13.381, "c": 6.287}, "sites": [["Sc", "4k", 0, 0, 0.2501], ["Sc", "8n", 0, 0.3326, 0.2487], ["Co", "4i", 0, 0.1663, 0], ["Ni", "2b", 0.5, 0, 0], ["Ni", "2c", 0.5, 0, 0.5], ["Ni", "4j", 0, 0.1657, 0.5]], "relaxed_in": "r²SCAN", "before_relaxation": {"source": "a calculated one from the Alexandria database", "space_group": "Cmmm", "cell": {"a": 4.464, "b": 13.372, "c": 6.3}, "sites": [["Sc", "4k", 0, 0, 0.2476], ["Sc", "8n", 0, 0.3318, 0.2462], ["Co", "4i", 0, 0.1664, 0], ["Ni", "2b", 0.5, 0, 0], ["Ni", "2c", 0.5, 0, 0.5], ["Ni", "4j", 0, 0.1659, 0.5]]}}, "notes_on_the_results": {"notes": ["Another structure of this formula, one from Alexandria in space group P4/mmm, lies 2 meV per atom above the crystal, which counts as a tie, and has nearly the same volume."]}, "run_times": {"relaxation_and_ground_state": ["The learned potential PET-OMat, first guess at the structure, which DFT may not use (12 atoms): 7 s on 4 vCPUs (Intel Xeon).", "r²SCAN single point, 2 runs (12 atoms): 13 s (270 k-points, light settings) and 19 s (48 k-points, spin-polarised) on 4 vCPUs.", "r²SCAN single point, 22 runs (spin-polarised): from 9 s (12 atoms, 270 k-points, light settings) to 2.5 min (48 atoms, 150 k-points) on 16 vCPUs, summing to 12 min.", "r²SCAN relaxation, 4 runs (spin-polarised): from 17 s (12 atoms, 192 k-points, 5 steps) to 85 s (48 atoms, 48 k-points, 4 steps) on 16 vCPUs (AMD EPYC), summing to 3.8 min.", "r²SCAN single point with band energies (12 atoms, 600 k-points, bands at 214 k-points, spin-polarised): 36 s on 16 vCPUs (AMD EPYC).", "Together these used 4.5 vCPU-hours."]}}